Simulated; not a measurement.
{"material": "amorphous SiO₂/largely crystalline HfO₂ with an oxide layer of 75% Sn and 25% Li", "family": "dipole layers between amorphous silica and largely crystalline hafnia", "design": {"dopant": "Sn", "codopant": "Li", "share": 25}, "added_cations_1e14_per_cm2": {"Li": 1.81, "Sn": 5.44}, "method": "Learned potentials made this structure. NEP89 quenched the two films, and PET-MAD relaxed them, and then, with every mass set to 25 u, melted the middle of the stack at 5000 K, held it at 3200 K for 4.5 ps, cooled it to 1400 K in 9 ps and then to 100 K, and relaxed it. r²SCAN at 500 eV (PAW, Γ point, dipole correction) then relaxed it for up to 12 steps, towards 0.12 eV/Å. Atoms tagged 0 stayed where the potentials put them, and those tagged 2 moved as one body. The undoped stacks' and crystalline oxides' values were calculated beforehand in the DFT code, with the same PAW files. A threshold shift is the vacuum step of a blank, which is the same stack with a layer of HfO₂, less this stack's.", "check_against_measurements": "This method missed its check: for six elements, differences between mean shifts were 0.32 V off, where 0.25 was allowed and predicting no change gives 0.44. That supports a large change's direction, and not its size. The other quantities are unchecked. No measured shift was compared for Li. No measured shift was compared for Sn.", "limits": "There is no silicon channel, gate metal or fixed charge, and the layer was put at the interface by hand. The potentials have no explicit long-range electrostatics. PET-MAD's energies favour large dipoles more than r²SCAN's do, so it probably exaggerates differences between layers. The slab's free faces can set its gap. The melt's height is fixed by an assumed volume for each oxide, which the added thickness mostly repeats.", "note": "This is one small glass. Its step scatters from glass to glass by 0.6 to 1.2 V, depending on the layer, so only the mean of many is a prediction. A state's shares are as the DFT code divides it among the atoms, and another division would give other shares.", "zero_of_the_shifts": "The blank only adds HfO₂ to HfO₂, which should shift nothing, yet its vacuum step lies 0.26 ± 0.05 V from that of the stack with no layer, for an unknown cause. So the zero of these shifts is unsure by about that much, and those from the blank were mostly more negative than the measured ones.", "threshold_shift_of_all_cells_V": {"mean": -0.307, "standard_error": 0.076, "cells": 122, "mean_from_the_stack_with_no_layer": -0.059}, "r2SCAN": {"vacuum_step_hafnia_less_silica_eV": -1.424, "slab_gap_eV": 2.25, "highest_filled_state_shares": {"O": 0.96, "Si": 0.0, "Hf": 0.04, "Sn": 0.0, "Li": 0.0}, "lowest_empty_state_shares": {"O": 0.55, "Si": 0.01, "Hf": 0.04, "Sn": 0.37, "Li": 0.02}, "threshold_shift_V": -0.004, "largest_force_left_eV_per_angstrom": 0.089, "dopants": {"Li": {"effective_coordination_number": 2.93, "oxygen_bond_angstrom": 1.939, "share_of_its_oxygens_on_Si": 0.33, "share_of_its_oxygens_on_Hf": 0.5}, "Sn": {"effective_coordination_number": 5.04, "oxygen_bond_angstrom": 2.041, "share_of_its_oxygens_on_Si": 0.38, "share_of_its_oxygens_on_Hf": 0.54}}, "Si_O_Si_bridges": 43, "oxygens_on_one_Si": 10, "O_O_bonds": 0}, "structure_from_the_learned_potentials": {"cell_angstrom": [10.5, 10.5, 29.0], "elements": "O Si Si Si O O O Si O O O Si Si O Si O Si Si Si O Si O O Si O O O Si Si O O O O O Si O O Si O O Si O O O O Si O O Si O O O O Si O Si O O O Si Si O O Si O O O O O O O O O O O O O O O Hf O O O Hf O O O Hf O O Hf O Hf O O O O Hf O O O Hf O O Hf O O Hf Hf Hf O O O Hf O Hf O O O O O Hf Hf Hf Hf O O O Hf Hf O O Hf O O O Hf Hf Hf O Hf O O O O O O O O O O O O O O Sn Sn Sn Li Sn Sn Sn O Li O", "tags": "001111000001101110010001101001100011101001111100110101001111100011011110122121111112121212212111211222211221211221212212121221111222122211212221111111111111111111111", "positions_angstrom": [[3.377, 3.662, 5.956], [4.443, 4.417, 6.94], [7.236, 6.699, 9.063], [4.525, 0.88, 12.426], [8.035, 6.624, 13.228], [0.832, 5.806, 11.622], [4.053, 10.207, 8.404], [3.452, 9.07, 7.401], [10.32, 10.194, 5.769], [0.429, 7.787, 7.052], [9.6, 4.135, 7.267], [4.526, 6.708, 14.14], [4.993, 9.845, 9.764], [0.727, 4.237, 5.312], [5.014, 6.843, 10.951], [4.721, 0.52, 10.846], [0.764, 7.438, 11.406], [1.226, 7.245, 8.401], [0.24, 4.218, 8.386], [1.111, 10.079, 13.656], [5.361, 7.169, 6.884], [0.87, 9.965, 8.224], [9.397, 2.346, 5.278], [8.469, 8.113, 12.747], [0.681, 1.595, 9.843], [4.699, 8.564, 6.497], [10.443, 1.634, 18.118], [9.644, 3.925, 5.68], [10.428, 0.563, 8.899], [2.019, 8.356, 11.939], [9.181, 10.351, 9.683], [4.219, 6.012, 6.817], [7.773, 5.666, 7.911], [6.551, 6.678, 5.892], [1.687, 2.108, 11.0], [5.247, 3.728, 11.14], [10.162, 4.044, 9.879], [0.819, 9.331, 6.724], [5.952, 1.327, 13.102], [2.749, 7.837, 8.239], [1.814, 3.294, 6.158], [8.336, 7.868, 9.281], [2.086, 0.624, 11.542], [3.783, 10.06, 13.087], [4.973, 6.85, 12.587], [2.254, 9.846, 12.533], [6.019, 4.172, 6.547], [0.948, 5.666, 8.497], [7.976, 9.308, 9.984], [6.586, 9.914, 9.401], [9.992, 1.498, 7.646], [9.99, 8.004, 12.216], [1.41, 1.772, 5.748], [4.046, 4.13, 10.109], [2.364, 9.515, 6.273], [7.235, 5.285, 6.402], [3.15, 7.474, 14.542], [2.769, 3.147, 10.393], [0.666, 7.771, 9.834], [0.005, 4.387, 11.439], [8.344, 5.041, 13.522], [4.112, 3.984, 8.464], [5.928, 7.349, 8.412], [10.37, 1.303, 6.064], [6.545, 6.321, 10.506], [0.816, 3.076, 12.011], [1.483, 3.366, 7.756], [7.702, 8.936, 11.559], [4.69, 8.384, 10.466], [9.094, 4.478, 12.195], [3.906, 5.771, 10.382], [8.346, 4.826, 5.285], [0.821, 7.101, 17.739], [3.458, 5.311, 21.904], [10.457, 0.06, 21.901], [5.527, 9.082, 19.065], [6.957, 7.838, 21.714], [5.097, 4.032, 19.995], [1.63, 3.831, 19.748], [3.823, 8.107, 19.485], [5.544, 10.397, 15.945], [1.849, 1.334, 20.062], [5.143, 1.489, 20.06], [10.458, 3.837, 23.29], [1.402, 2.614, 15.53], [8.706, 2.543, 23.661], [8.7, 1.443, 20.044], [1.708, 1.174, 22.184], [5.637, 7.29, 15.17], [5.207, 7.796, 23.669], [3.458, 3.835, 23.286], [8.55, 9.245, 19.737], [5.21, 1.172, 22.184], [9.593, 0.285, 15.848], [1.455, 6.568, 20.099], [3.389, 4.04, 17.734], [3.456, 2.584, 21.7], [5.238, 1.571, 16.962], [4.572, 2.664, 15.396], [1.712, 4.983, 23.72], [3.458, 0.057, 21.898], [8.708, 6.429, 22.201], [1.707, 2.543, 23.654], [7.04, 1.29, 18.005], [1.77, 5.353, 18.462], [8.708, 10.24, 23.718], [10.459, 5.313, 21.908], [7.112, 7.805, 19.582], [10.457, 9.092, 23.296], [1.644, 0.224, 18.398], [0.294, 7.783, 15.238], [5.208, 2.542, 23.656], [10.45, 2.588, 21.703], [8.739, 0.207, 18.372], [5.208, 4.982, 23.719], [10.462, 7.958, 19.564], [10.449, 7.84, 21.715], [8.705, 7.797, 23.676], [1.853, 5.538, 16.099], [6.956, 2.586, 21.701], [3.52, 6.379, 18.465], [8.707, 1.176, 22.186], [6.837, 2.71, 19.551], [5.21, 6.424, 22.197], [6.959, 3.835, 23.289], [8.848, 6.736, 19.971], [2.062, 9.132, 19.508], [6.341, 6.84, 17.858], [2.14, 7.946, 16.134], [3.458, 9.091, 23.293], [6.96, 5.311, 21.906], [1.709, 10.238, 23.715], [10.173, 3.042, 19.608], [5.207, 10.238, 23.716], [1.705, 7.796, 23.668], [8.71, 4.984, 23.722], [5.189, 5.242, 18.436], [3.486, 2.658, 19.626], [6.958, 9.09, 23.295], [3.462, 1.323, 17.95], [1.708, 6.426, 22.198], [6.959, 0.058, 21.901], [3.456, 7.836, 21.712], [8.44, 3.92, 19.517], [10.445, 9.533, 18.181], [8.686, 7.018, 16.662], [3.664, 2.24, 12.813], [8.195, 9.072, 14.046], [9.38, 4.785, 14.781], [3.748, 8.488, 17.304], [6.969, 4.228, 13.776], [6.001, 3.488, 17.719], [7.657, 9.305, 17.144], [0.011, 4.45, 17.703], [4.19, 5.019, 14.271], [3.021, 3.898, 15.66], [10.199, 5.887, 16.222], [5.321, 3.378, 13.152], [6.679, 10.47, 14.228], [9.094, 8.767, 15.801], [5.724, 8.547, 16.776], [0.906, 0.736, 15.168], [1.902, 10.037, 16.381], [10.279, 2.95, 16.628], [5.345, 6.68, 20.136]]}, "structure_after_r2SCAN": {"cell_angstrom": [10.5, 10.5, 29.0], "elements": "O Si Si Si O O O Si O O O Si Si O Si O Si Si Si O Si O O Si O O O Si Si O O O O O Si O O Si O O Si O O O O Si O O Si O O O O Si O Si O O O Si Si O O Si O O O O O O O O O O O O O O O Hf O O O Hf O O O Hf O O Hf O Hf O O O O Hf O O O Hf O O Hf O O Hf Hf Hf O O O Hf O Hf O O O O O Hf Hf Hf Hf O O O Hf Hf O O Hf O O O Hf Hf Hf O Hf O O O O O O O O O O O O O O Sn Sn Sn Li Sn Sn Sn O Li O", "tags": "001111000001101110010001101001100011101001111100110101001111100011011110122121111112121212212111211222211221211221212212121221111222122211212221111111111111111111111", "positions_angstrom": [[3.377, 3.662, 5.956], [4.443, 4.417, 6.94], [7.251, 6.706, 9.041], [4.515, 0.873, 12.387], [8.036, 6.59, 13.194], [0.875, 5.787, 11.612], [4.053, 10.207, 8.404], [3.452, 9.07, 7.401], [10.32, 10.194, 5.769], [0.429, 7.787, 7.052], [9.6, 4.135, 7.267], [4.589, 6.711, 14.037], [5.014, 9.852, 9.733], [0.727, 4.237, 5.312], [5.045, 6.858, 10.888], [4.763, 0.515, 10.82], [0.776, 7.414, 11.384], [1.226, 7.245, 8.401], [0.24, 4.218, 8.386], [0.998, 10.2, 13.423], [5.361, 7.169, 6.884], [0.87, 9.965, 8.224], [9.397, 2.346, 5.278], [8.467, 8.072, 12.69], [0.659, 1.609, 9.841], [4.699, 8.564, 6.497], [10.72, 1.641, 17.836], [9.644, 3.925, 5.68], [10.428, 0.563, 8.899], [2.016, 8.355, 11.902], [9.19, 10.351, 9.694], [4.219, 6.012, 6.817], [7.773, 5.666, 7.911], [6.551, 6.678, 5.892], [1.712, 2.118, 10.956], [5.271, 3.739, 11.105], [10.174, 4.037, 9.877], [0.819, 9.331, 6.724], [5.967, 1.306, 13.025], [2.749, 7.837, 8.239], [1.814, 3.294, 6.158], [8.347, 7.88, 9.237], [2.186, 0.62, 11.388], [3.735, 10.076, 13.058], [5.046, 6.887, 12.509], [2.235, 9.87, 12.426], [6.019, 4.172, 6.547], [0.948, 5.666, 8.497], [7.983, 9.308, 9.952], [6.603, 9.917, 9.357], [9.992, 1.498, 7.646], [9.984, 7.956, 12.171], [1.41, 1.772, 5.748], [4.059, 4.148, 10.094], [2.364, 9.515, 6.273], [7.235, 5.285, 6.402], [3.214, 7.472, 14.417], [2.764, 3.192, 10.372], [0.65, 7.767, 9.823], [0.044, 4.37, 11.426], [8.377, 5.016, 13.483], [4.112, 3.984, 8.464], [5.928, 7.349, 8.412], [10.37, 1.303, 6.064], [6.576, 6.321, 10.481], [0.846, 3.056, 12.003], [1.483, 3.366, 7.756], [7.692, 8.91, 11.521], [4.706, 8.396, 10.428], [9.126, 4.462, 12.162], [3.924, 5.787, 10.353], [8.346, 4.826, 5.285], [1.04, 7.101, 17.529], [3.716, 5.324, 21.63], [10.715, 0.074, 21.627], [5.69, 9.076, 18.846], [7.215, 7.852, 21.44], [5.338, 4.06, 19.71], [1.895, 3.861, 19.537], [3.989, 8.074, 19.265], [5.764, 10.423, 15.737], [2.088, 1.358, 19.788], [5.403, 1.514, 19.774], [10.716, 3.85, 23.016], [1.485, 2.646, 15.304], [8.964, 2.557, 23.388], [8.973, 1.46, 19.769], [1.965, 1.187, 21.91], [5.688, 7.289, 15.072], [5.465, 7.809, 23.396], [3.716, 3.849, 23.013], [8.828, 9.274, 19.498], [5.467, 1.186, 21.91], [9.635, 0.293, 15.728], [1.782, 6.618, 19.837], [3.586, 4.036, 17.49], [3.714, 2.598, 21.427], [5.475, 1.611, 16.729], [4.718, 2.694, 15.19], [1.969, 4.997, 23.447], [3.715, 0.071, 21.624], [8.965, 6.442, 21.927], [1.965, 2.556, 23.381], [7.306, 1.341, 17.732], [2.013, 5.358, 18.235], [8.966, 10.253, 23.444], [10.716, 5.326, 21.635], [7.366, 7.855, 19.288], [10.714, 9.106, 23.023], [1.911, 0.226, 18.144], [0.416, 7.82, 15.068], [5.466, 2.556, 23.382], [10.708, 2.602, 21.429], [8.987, 0.246, 18.106], [5.466, 4.996, 23.446], [10.692, 8.0, 19.316], [10.706, 7.853, 21.441], [8.963, 7.81, 23.402], [1.957, 5.48, 15.887], [7.214, 2.6, 21.428], [3.75, 6.429, 18.072], [8.965, 1.19, 21.913], [7.089, 2.75, 19.285], [5.468, 6.438, 21.924], [7.217, 3.849, 23.015], [9.082, 6.762, 19.716], [2.236, 9.157, 19.314], [6.534, 6.872, 17.598], [2.25, 8.028, 15.988], [3.716, 9.105, 23.019], [7.218, 5.325, 21.632], [1.967, 10.252, 23.441], [10.439, 3.055, 19.344], [5.464, 10.252, 23.442], [1.963, 7.81, 23.394], [8.967, 4.998, 23.448], [5.412, 5.271, 18.142], [3.733, 2.675, 19.37], [7.216, 9.104, 23.022], [3.703, 1.341, 17.692], [1.966, 6.439, 21.924], [7.216, 0.072, 21.627], [3.713, 7.85, 21.439], [8.696, 3.933, 19.287], [10.684, 9.526, 17.885], [8.913, 7.012, 16.616], [3.677, 2.246, 12.757], [8.233, 9.037, 13.988], [9.432, 4.77, 14.727], [3.842, 8.674, 17.136], [7.031, 4.168, 13.74], [6.228, 3.516, 17.442], [7.798, 9.254, 17.066], [0.222, 4.454, 17.56], [4.268, 5.033, 14.14], [3.121, 3.873, 15.456], [10.382, 5.884, 16.067], [5.377, 3.345, 13.092], [6.817, 10.456, 14.043], [9.219, 8.743, 15.69], [5.832, 8.604, 16.617], [0.919, 0.785, 14.992], [2.055, 10.119, 16.083], [10.437, 3.018, 16.421], [5.559, 6.68, 19.855]]}, "run_times": ["melt and quench of 2 cells with the learned potential PET-MAD, 64 runs (165 atoms): 2,043 to 7,352 s each on 4 vCPUs (AMD EPYC, Intel Xeon).", "r²SCAN relaxation, 126 runs (165 atoms): 115 to 735 s each on 16 vCPUs (AMD EPYC, Intel Xeon).", "HSE06 single point, 3 runs (165 atoms): 440 to 572 s each on 16 vCPUs (AMD EPYC)."]}